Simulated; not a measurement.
{"formula": "GdAgTe2", "space_group": "P-42_1m", "property": "magnetic ground state among collinear orders", "method": {"name": "r²SCAN+rVV10", "program": "dft", "known_error": "On compounds whose moments are Gd's in our tests, it told rightly whether a magnet has a net moment or is an antiferromagnet in 74 of 88, and gave a net moment to 14 of the 68 antiferromagnets. Its competing phases and elements may have used any of our builds. Put on one zero, their energies agreed within 0.13 meV per atom in nine of ten, but about one magnetic run in fifty ended in another state."}, "notes": ["The moments are spins alone, and a site's is that within a sphere whose radius is about 0.4 of its atom's shortest bond.", "The values with spin–orbit coupling rest on a further run, with no atom moved and the spins started along c. All the others leave it out.", "Without spin–orbit coupling, a narrow gap in r²SCAN+rVV10 of a compound of Sb, Te, Hg or Tl can be too wide as well as too narrow."], "caution": "Some of these results are doubtful; see the notes after them.", "structure": {"cell": {"a": 7.147, "c": 4.668}, "sites": [["Ag", "2a", 0, 0, 0], ["Gd", "2c", 0, 0.5, 0.1997], ["Te", "4e", 0.2029, 0.7029, 0.7136]], "relaxed_in": "r²SCAN+rVV10", "starting_structure": "a calculated one, made by putting other elements into a structure from the Materials Project or the Crystallography Open Database and relaxing it with the learned potential PET-OMat"}, "values": {"magnetic_order": "antiferromagnetic", "kind_of_order_is_decided_in_this_method": true, "net_moment_μB_per_formula_unit": 0.0, "site_moments_μB": {"Gd": [7.02, -7.02]}, "with_spin_orbit": {"sizes_of_spin_moments_μB": {"Gd": 6.99}}, "without_it_on_the_same_k_points": {"sizes_of_spin_moments_μB": {"Gd": 7.02}}, "list_of_orders": [{"order": "the ground state's order (spins opposed in all of the Gd–Gd pairs at 4.67 Å, half at 5.39 Å, half at 5.78 Å and half at 7.15 Å)", "energy_meV_per_magnetic_atom": -1.3}, {"order": "spins opposed in all of the Gd–Gd pairs at 4.67 Å, half at 5.39 Å, half at 5.78 Å and all at 7.15 Å", "energy_meV_per_magnetic_atom": -1.2}, {"order": "spins opposed in all of the Gd–Gd pairs at 4.67 Å, all at 5.39 Å, none at 5.78 Å and none at 7.15 Å", "energy_meV_per_magnetic_atom": -0.8}, {"order": "spins opposed in none of the Gd–Gd pairs at 4.67 Å, half at 5.39 Å, half at 5.78 Å and half at 7.15 Å", "energy_meV_per_magnetic_atom": -0.4}, {"order": "parallel spins", "energy_meV_per_magnetic_atom": 0}]}, "ground_state": {"method": "r²SCAN+rVV10", "program": "dft", "energy_above_hull_meV_per_atom": 1}, "notes_on_the_results": {"notes": ["By their coarse meshes of k-points, the list's energies can be several meV off.", "Spins are opposed in all of the Gd–Gd pairs at 4.67 Å and in half at 5.39 Å. The spins form alternating (101) layers, 3.9 Å apart.", "This is the lowest state found from eight collinear starts. The list's distances and energies, per Gd, are from rougher runs with fewer k-points, on the structure relaxed from parallel spins. With the full k-points, and relaxed only where that promised a gain, this state lies 1.2 meV per Gd below parallel spins. Relaxing this order promised next to no gain, so its structure is the one to which the parallel start relaxed. The list leaves out further states, from −0.4 up."]}}